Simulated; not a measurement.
{"formula": "VCo3", "space_group": "Pm-3m", "property": "relaxed structure and formation energy", "method": {"name": "r²SCAN", "program": "dft", "known_error": "On magnetic metals in our tests, it missed measured formation enthalpies by 0.08 eV per atom and volumes by 2% on average."}, "notes": ["A learned potential took the relaxation's first steps, and DFT finished it. No distortion of lower symmetry was looked for, except any that an order of spins or orbitals brings, so the crystal may be unstable against one.", "The hull is built from a list of measured and predicted phases of these elements, in the same method. Most of those were relaxed by a learned potential and then loosely by DFT, which in a few left the potential's cell as it was.", "In our tests the cohesive energies of 22 transition metals missed by 0.4 eV per atom on average, and a compound carries its elements' errors in proportion.", "The states at the Fermi level are averaged over about 0.1 eV.", "The formation energy is relative to bcc V and ferromagnetic fcc Co (lower in r²SCAN than its usual form).", "The relaxed crystal is itself among the listed phases, one from the Materials Project.", "r²SCAN puts the magnetic metals Cr, Fe and Co too low in energy beside many of their compounds, so one that has been made can seem unstable, most of all where that element is among its competing phases. In our tests, the formation energies of CoSb, Co₂P, Zr₂Co, HfCo₂, FeGe, FeSi and Cr₃Si lay about 0.1 to 0.2 eV per atom above measured ones, but those of Pt's alloys with Cr or Fe (CrPt₃, FePt, FePt₃ and Fe₃Pt) lay about as far below.", "r²SCAN can give a metal moments that are too large, or that the real one lacks, and can choose the wrong order."], "structure": {"cell": {"a": 3.512}, "sites": [["V", "1a", 0, 0, 0], ["Co", "3c", 0, 0.5, 0.5]], "relaxed_in": "r²SCAN", "before_relaxation": {"source": "a calculated one from the Open Quantum Materials Database", "space_group": "Pm-3m", "cell": {"a": 3.496}, "sites": [["V", "1a", 0, 0, 0], ["Co", "3c", 0, 0.5, 0.5]]}}, "values": {"formation_energy_eV_per_atom": -0.035, "energy_above_hull_meV_per_atom": 42, "cohesive_energy_eV_per_atom": 4.75, "band_gap_eV": 0.0, "states_at_fermi_level_per_eV_per_atom": 0.66, "unenhanced_sommerfeld_coefficient_mJ_per_K2_per_mol_of_atoms": 1.55, "density_g_per_cm3": 8.73, "volume_Å3_per_atom": 10.83, "magnetic_order": "ferrimagnetic", "kind_of_order_is_decided_in_this_method": true, "net_moment_μB_per_formula_unit": 1.84, "dimensions_of_bonding": 3, "is_polar": false, "nearest_neighbours_Å": {"V–Co": 2.48}, "neighbours": {"V": "12 Co at 2.48 Å [cuboctahedron]", "Co": "4 V at 2.48 Å and 8 Co at 2.48 Å [cuboctahedron]"}, "shortest_distances_of_other_pairs_Å": {"V–V": 3.51}, "lowest_mixture_of_other_formulas": [{"formula": "VCo", "space_group": "Pm-3m", "share_of_atoms": 0.5, "formation_energy_eV_per_atom": -0.155, "structure_is_from": "the Materials Project"}, {"formula": "Co", "share_of_atoms": 0.5}], "energy_above_that_mixture_meV_per_atom": 42}, "measured": ["Measured on VCo3 (P6/mmm): volume 11.21 Å³/atom (diffraction)."], "notes_on_the_results": {"notes": ["Another structure of this formula, one from the Materials Project in space group P6_3/mmc, lies 7 meV per atom below the crystal. That structure has a formation energy of −0.042 eV per atom and 10.8 Å³ per atom, and is listed with 24 atoms in its primitive cell. On its own mesh of k-points, that structure's gap is zero in r²SCAN (a full calculation may find another magnetic order). The Materials Project or the COD lists a sample in that space group."]}, "run_times": {"relaxation_and_ground_state": ["r²SCAN single point, 13 runs: from 2 s (4 atoms, 11×11×11 k-mesh, light settings) to 2.2 min (8 atoms, 8×8×8 k-mesh, spin-polarised, light settings) on 4 vCPUs, summing to 9.8 min.", "r²SCAN relaxation (4 atoms, 864 k-points, spin-polarised, 5 steps): 28 s on 4 vCPUs (AMD EPYC).", "r²SCAN relaxation, 2 runs (spin-polarised, 5 steps): 39 s (4 atoms, 5,324 k-points) and 83 s (8 atoms, 432 k-points) on 16 vCPUs (AMD EPYC).", "r²SCAN single point with band energies (4 atoms, 5,324 k-points, bands at 176 k-points, spin-polarised): 61 s on 4 vCPUs (Intel Xeon).", "Together these used 78 vCPU-minutes."]}}